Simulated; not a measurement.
{"formula": "YSc2S2", "space_group": "R-3m", "property": "optical response and colour of a metal", "method": {"name": "r²SCAN", "program": "dft", "known_error": "In our tests on 21 metals, its reflectance near 633 nm missed the measured one by 4 percentage points in the median, but by 19 to 28 in copper, TiN and AuAl₂, and in an earlier test by 38 in VN."}, "notes": ["The spectrum is that of independent particles, without local fields or spin–orbit coupling. The free electrons' damping isn't calculated, but taken as 0.1 eV. The transitions between bands are smeared by 0.1 eV, and their lifetimes, which would smooth peaks and dips, are left out.", "A reflectance is a flat surface's at normal incidence, and the colour is that of its mirror reflection in daylight. They and ε are means over polarisations. The film is free-standing and has that mean ε, and the sunlight is AM1.5G. The sphere is far smaller than the wavelength, and a value for a range is a mean over photon energy.", "These are the figures of the magnetic order that is given, and can change much with that order. The plasma energy and colour can be far off if the moments are false.", "The lowest plasmon is taken as the first energy at which ε₁ rises through zero with an ε₂ under 2, or under 5 if that zero is sharp. The strongest peak of energy loss can lie far higher. Over 8 eV ε₁ often grazes zero, so the plasmon can be many eV wide, and another zero could have counted. Its energy hasn't been tested against measurement."], "caution": "The crystal's structure or ground state is in some doubt; see the notes after the results.", "values": {"unscreened_plasma_energy_of_free_electrons_eV": 2.64, "least_unscreened_plasma_energy_over_polarisations_eV": 2.55, "polarisation_of_plasmon_and_onset": "none, as they are those of the mean ε", "lowest_plasmon_eV": 17.9, "interband_onset_eV": null, "reflectance_percent": {"450 nm": 34, "550 nm": 50, "633 nm": 58, "650 nm": 59}, "permittivity_at_633_nm": {"ε1": -6.0, "ε2": 10}, "interband_ε2": {"0.5 eV": 52, "0.75 eV": 42, "1 eV": 34, "1.25 eV": 24, "1.5 eV": 17, "2 eV": 9.7, "3 eV": 5.7, "5 eV": 4.6}, "plasmonic_quality_−ε1/ε2_at_633_nm": 0.58, "colour_CIELAB": {"L*": 76, "a*": 1, "b*": 17, "C*": 17}, "sunlight_absorbed_by_an_opaque_piece_percent": 45, "daylight_through_a_10_nm_film_percent": 47, "width_of_hyperbolic_range_eV": 0.0, "absorption_of_a_small_sphere_in_water_um2_per_um3": {"400 to 700 nm": 33, "700 to 1350 nm": 6.8}, "mean_interband_ε2_from_800_to_2500_nm": 32}, "structure": {"cell": {"a": 3.683, "c": 26.965}, "sites": [["Y", "3a", 0, 0, 0], ["Sc", "6c", 0, 0, 0.2145], ["S", "6c", 0, 0, 0.3967]], "relaxed_in": "r²SCAN", "starting_structure": "a calculated one from the Alexandria database"}, "ground_state": {"method": "r²SCAN", "program": "dft", "energy_above_hull_meV_per_atom": 38, "magnetic_order": "ferromagnetic", "kind_of_order_is_decided_in_this_method": false}, "notes_on_the_results": {"notes": ["The free electrons' plasma energy is 2.64 eV (2.5 across c and 2.8 along c). The mean ε₁ first rises through zero at 2.84 eV, but with an ε₂ of 5.4 that is too damped to count as a plasmon. The lowest zero that is sharp, or has little loss, is the plasmon at 17.90 eV.", "The mean ε₂ of the transitions between bands is already over 1 at 0.3 eV, the lowest energy that is looked at, so no onset is given. A clear window, in which it stays under 1 just above the plasmon, is looked for only where the plasmon lies under 5 eV.", "Between 0.5 and 5 eV, a small sphere of it in water absorbs with its most prominent peak at 3.72 eV, where its cross-section for each volume is 47 μm² per μm³ and ε is 0.13 + 4.7i for the polarisation that absorbs most. The sphere's plasmon needs ε₁ near −3.5 and a small ε₂.", "From 0.44 eV to 0.95 eV, ε₁ is negative for one polarisation and positive for another, and that is the widest of several such stretches. But to count as hyperbolic it has to be larger in size than ε₂ in both, and no such range is 0.05 eV wide. Within that stretch it comes nearest at 0.68 eV, where ε is 8.3 + 42i across c and −21 + 51i along c.", "The remaining notes are on the crystal's structure and ground state.", "The magnetic order is undecided, since the lowest states are too close to rank with confidence. DFT often gives a metal weak moments that the real one lacks, so this one's may not be real."]}, "run_times": {"this_property": ["r²SCAN single point with independent-particle optics (5 atoms, 1,024 k-points, 70 bands, k·p interpolation between the k-points, spin-polarised): 77 s on 4 vCPUs (AMD EPYC)."]}}